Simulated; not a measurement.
{"formula": "AgGaTe0.2S1.8", "space_group": "I-42d", "property": "random alloy", "of": {"alloy": "AgGa(Te1-xSx)2", "x": 0.9}, "method": {"name": "r²SCAN+rVV10 on a special quasirandom cell of 80 atoms, at 0 K and without the entropy of mixing; the gap is HSE06's without spin–orbit coupling, self-consistent on one k-point, plus what a dense mesh adds in the end members, and with degenerate band edges averaged", "program": "The DFT code, and icet 4.0 for the arrangement", "known_error": "In our tests on 14 alloys of tetrahedral semiconductors, the gap (with spin–orbit coupling, where that was calculated) was on average 0.2 eV narrower than the measured one (mostly at low temperature)."}, "notes": ["The cell holds only 4 Te atoms, so it is a rough stand-in for a random alloy.", "The distances are means over each shared site's 4 nearest atoms."], "caution": "Some of these results are doubtful; see the notes after them.", "values": {"band_gap_eV": 1.93, "band_gap_with_spin_orbit_eV": 1.9, "gap_type": null, "bowing_at_this_x_eV": null, "end_members_gaps_in_this_structure_eV": {"AgGaTe2": 1.25, "AgGaS2": 2.29}, "mixing_energy_meV_per_atom": 13.4, "interaction_parameter_eV_per_shared_site": 0.297, "formation_energy_eV_per_atom": -0.577, "density_g_per_cm3": 4.93, "volume_Å3_per_atom": 21.96, "volume_above_vegards_law_percent": -0.2, "mean_nearest_neighbour_distances_Å": {"Ag–Te": 2.77, "Ag–S": 2.55, "Ga–Te": 2.57, "Ga–S": 2.29}}, "structure": {"cell": {"a": 5.792, "c": 10.473}, "sites": [["Ag", "4a", 0, 0, 0], ["Ga", "4b", 0, 0, 0.5], [{"Te": 0.1, "S": 0.9}, "8d", 0.2858, 0.25, 0.125]], "relaxed_in": "r²SCAN+rVV10", "starting_structure": "one between the relaxed AgGaTe2 and AgGaS2, both begun in the structure of AgGaTe2, which is a measured one from the Crystallography Open Database"}, "ground_state": {"method": "r²SCAN+rVV10", "program": "dft", "energy_above_hull_meV_per_atom": 13}, "notes_on_the_results": {"notes": ["The valence top has only 35% of its weight at Γ, unlike an end member's, so the gap counts as neither direct nor indirect. It may be narrower in a larger cell.", "The gap with spin–orbit coupling is HSE06's, less the 0.03 eV that the coupling takes from r²SCAN+rVV10's gap in this cell.", "The bowing has no value, since a band edge is unlike the end members'. Taken as they stand, the gaps would give 2.82 eV.", "The structure is the supercell's average, in AgGaTe2's symmetry, and the atoms lie up to 0.59 Å from its sites. A learned potential took the relaxation's first steps, and DFT finished it.", "The formation energy is relative to fcc Ag, α-Ga, orthorhombic S₈ and trigonal Te."]}, "run_times": {"this_property": ["r²SCAN+rVV10 single point, 4 runs (8 atoms): from 4 s (75 k-points) to 15 s (147 k-points) on 4 vCPUs, summing to 41 s.", "r²SCAN+rVV10 relaxation (8 atoms, 75 k-points, 5 steps): 9 s on 4 vCPUs (AMD EPYC 9R45).", "r²SCAN+rVV10 single point with band energies, 2 runs (8 atoms, 5×5×5 k-mesh): 12 s (bands at 3 k-points) and 23 s (bands at 61 k-points) on 4 vCPUs (Intel Xeon).", "r²SCAN+rVV10+SOC single point with band energies (8 atoms, 75 k-points, bands at 9 k-points): 20 s on 4 vCPUs (AMD EPYC 9R45).", "r²SCAN+rVV10+SOC single point with band energies (8 atoms, 75 k-points, with a search for the band edges over many further k-points): 14 s on 16 vCPUs (Intel Xeon).", "The learned potential PET-MAD, first guess at the structure, which DFT may not use (8 atoms): 11 s on 4 vCPUs (AMD EPYC).", "r²SCAN+rVV10 single point, 4 runs (8 atoms): from 9 s (75 k-points, spin-polarised) to 18 s (80 k-points) on 4 vCPUs (AMD EPYC), summing to 48 s.", "r²SCAN+rVV10 relaxation (8 atoms, 75 k-points, 5 steps): 13 s on 4 vCPUs (AMD EPYC).", "r²SCAN+rVV10 relaxation (80 atoms, 2×2×2 k-mesh, 4 steps): 71 s on 16 vCPUs (AMD EPYC).", "r²SCAN+rVV10 single point with band energies, 4 runs (8 atoms): from 6 s (75 k-points, bands at 3 k-points) to 10 s (10 k-points, bands at 3 k-points) on 4 vCPUs (AMD EPYC), summing to 33 s.", "r²SCAN+rVV10 single point with band energies (80 atoms, 1 k-point, bands at 1 k-point): 16 s on 16 vCPUs (AMD EPYC).", "The learned potential PET-MAD, relaxations of the shaken end members, with the choice of their supercell (80 atoms): 48 s on 4 vCPUs (AMD EPYC).", "HSE06 single point with band energies, 4 runs (8 atoms, bands at 3 k-points): from 12 s (10 k-points) to 44 s (75 k-points) on 16 vCPUs (AMD EPYC), summing to 99 s.", "icet and the learned potential PET-MAD, search for a special quasirandom structure, and its relaxation to start DFT from (80 atoms): 60 s on 4 vCPUs (AMD EPYC).", "r²SCAN+rVV10+SOC single point with band energies, 2 runs (8 atoms, 10 k-points, bands at 3 k-points): 12 to 22 s each on 4 vCPUs (AMD EPYC).", "r²SCAN+rVV10+SOC single point with band energies (80 atoms, 1 k-point, bands at 1 k-point): 41 s on 16 vCPUs (AMD EPYC).", "HSE06 single point with unfolded bands (80 atoms, 1 k-point, bands at 1 k-point): 11 min on 16 vCPUs (AMD EPYC).", "Together these used 4.3 vCPU-hours.", "Of these, the runs added for a random alloy's supercell (methods run: r²SCAN+rVV10, a learned potential, HSE06, r²SCAN+rVV10+SOC) used 4.2 vCPU-hours.", "A calculation may also rest on runs that weren't added for it.", "Its runs, timed or not, include those on its pure end members."]}}